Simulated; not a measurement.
{"formula": "NbRh4Zn3", "space_group": "P4/mmm", "property": "Bader charges", "method": {"name": "r²SCAN, with Bader's analysis of the density", "program": "our DFT code", "known_error": "In our tests on over 100 crystals, our DFT code's and VASP's mean charges of an element differed by 0.01 e in the median, and by about 0.3 e at most, in perchlorates, where our DFT code's match a calculation with all the electrons."}, "notes": ["Sites are numbered by element in the order of the structure's list, and are given only where an element's atoms differ by 0.05 e or more.", "A Bader charge is not an oxidation state: in a salt it's usually smaller, and in an alloy it also counts how the atoms share the space.", "Our own script averages the atoms' charges, and gives any maximum of the density on a bond between two like atoms of a non-metal or metalloid to those atoms.", "Electrons between the atoms, as in an electride, count as an atom's unless the density has a maximum there."], "structure": {"cell": {"a": 4.262, "c": 6.119}, "sites": [["Nb", "1a", 0, 0, 0], ["Rh", "4i", 0, 0.5, 0.2541], ["Zn", "1b", 0, 0, 0.5], ["Zn", "1c", 0.5, 0.5, 0], ["Zn", "1d", 0.5, 0.5, 0.5]], "relaxed_in": "r²SCAN", "starting_structure": "a calculated one from the Alexandria database"}, "values": {"mean_charges_e": {"Nb": 1.49, "Rh": -0.67, "Zn": 0.39}, "charges_of_unlike_sites_e": {"Zn1": 0.38, "Zn2": 0.37, "Zn3": 0.43}, "mean_basin_volumes_Å3": {"Nb": 12.0, "Rh": 16.6, "Zn": 10.8}}, "ground_state": {"method": "r²SCAN", "program": "our DFT code", "energy_above_hull_meV_per_atom": 0, "magnetic_order": "none"}, "run_times": {"this_property": ["Our DFT code, r²SCAN single point with Bader charges (8 atoms, 768 k-points): 24 s on 4 vCPUs (AMD EPYC)."]}}